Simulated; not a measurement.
{"formula": "TaFeGe", "space_group": "Pnma", "property": "relaxed structure and formation energy", "method": {"name": "r²SCAN", "program": "dft", "known_error": "On magnetic metals in our tests, it missed measured formation enthalpies by 0.08 eV per atom and volumes by 2% on average. Its competing phases and elements may have used one too. Put on one zero, their energies agreed within 0.13 meV per atom in nine of ten, but about one magnetic run in fifty ended in another state."}, "notes": ["A learned potential took the relaxation's first steps, and DFT finished it. No distortion of lower symmetry was looked for, except any that an order of spins or orbitals brings, so the crystal may be unstable against one.", "The values with spin–orbit coupling rest on a further run, with no atom moved and the spins started along c. All the others leave it out.", "The hull is built from a list of measured and predicted phases of these elements, in the same method. Most of those were relaxed by a learned potential and then loosely by DFT, which in a few left the potential's cell as it was.", "In our tests the cohesive energies of 22 transition metals missed by 0.4 eV per atom on average, and a compound carries its elements' errors in proportion.", "The states at the Fermi level are averaged over about 0.1 eV.", "The formation energy is relative to bcc Ta, ferromagnetic bcc Fe and diamond Ge.", "r²SCAN puts the magnetic metals Cr, Fe and Co too low in energy beside many of their compounds, so one that has been made can seem unstable, most of all where that element is among its competing phases. In our tests, the formation energies of CoSb, Co₂P, Zr₂Co, HfCo₂, FeGe, FeSi and Cr₃Si lay about 0.1 to 0.2 eV per atom above measured ones, but those of Pt's alloys with Cr or Fe (CrPt₃, FePt, FePt₃ and Fe₃Pt) lay about as far below.", "r²SCAN can give a metal moments that are too large, or that the real one lacks, and can choose the wrong order."], "caution": "Some of these results are doubtful; see the notes after them.", "values": {"formation_energy_eV_per_atom": -0.275, "energy_above_hull_meV_per_atom": 0, "cohesive_energy_eV_per_atom": 5.78, "band_gap_eV": 0.0, "states_at_fermi_level_per_eV_per_atom": 0.44, "unenhanced_sommerfeld_coefficient_mJ_per_K2_per_mol_of_atoms": 1.03, "density_g_per_cm3": 11.79, "volume_Å3_per_atom": 14.53, "magnetic_order": "antiferromagnetic", "kind_of_order_is_decided_in_this_method": true, "net_moment_μB_per_formula_unit": 0.0, "formation_energy_with_spin_orbit_eV_per_atom": -0.276, "band_gap_with_spin_orbit_eV": 0.0, "states_at_fermi_level_with_spin_orbit_per_eV_per_atom": 0.44, "dimensions_of_bonding": 3, "is_polar": false, "nearest_neighbours_Å": {"Fe–Ge": 2.42, "Ta–Ge": 2.64}, "neighbours": {"Ta": "5 Ge (2 at 2.64, 2 at 2.68 and 1 at 2.70 Å), 6 Fe (2 at 2.86, 2 at 2.97 and 2 at 3.10 Å) and 6 Ta (2 at 3.09, 2 at 3.47 and 2 at 3.57 Å)", "Fe": "4 Ge (2 at 2.42 and 2 at 2.45 Å), 2 Fe at 2.66 Å and 6 Ta (2 at 2.86, 2 at 2.97 and 2 at 3.10 Å)", "Ge": "4 Fe (2 at 2.42 and 2 at 2.45 Å) and 5 Ta (2 at 2.64, 2 at 2.68 and 1 at 2.70 Å)"}, "shortest_distances_of_other_pairs_Å": {"Ge–Ge": 3.57}, "lowest_mixture_of_other_formulas": [{"formula": "Ta5Ge3", "space_group": "I4/mcm", "share_of_atoms": 0.533, "formation_energy_eV_per_atom": -0.418, "structure_is_from": "our own calculations"}, {"formula": "Fe3Ge", "space_group": "Pm-3m", "share_of_atoms": 0.444, "formation_energy_eV_per_atom": -0.075, "structure_is_from": "the Materials Project"}, {"formula": "Ge", "share_of_atoms": 0.022}], "energy_above_that_mixture_meV_per_atom": -18}, "structure": {"cell": {"a": 6.413, "b": 3.565, "c": 7.626}, "sites": [["Ta", "4c", 0.0378, 0.25, 0.1627], ["Fe", "4c", 0.1351, 0.25, 0.5615], ["Ge", "4c", 0.2634, 0.25, 0.8643]], "relaxed_in": "r²SCAN", "before_relaxation": {"source": "a calculated one from the Materials Project", "space_group": "Pnma", "cell": {"a": 6.235, "b": 3.841, "c": 7.119}, "sites": [["Ta", "4c", 0.0159, 0.25, 0.1886], ["Fe", "4c", 0.1488, 0.25, 0.5615], ["Ge", "4c", 0.2733, 0.25, 0.882]]}}, "notes_on_the_results": {"notes": ["Another structure of this formula, one built by analogy with a form of TaMnGe, in space group P-62m, lies 4 meV per atom above the crystal, which counts as a tie, and has nearly the same volume."]}, "run_times": {"relaxation_and_ground_state": ["r²SCAN single point, 5 runs (12 atoms): from 12 s (270 k-points, light settings) to 26 s (240 k-points, spin-polarised, light settings) on 4 vCPUs (AMD EPYC), summing to 91 s.", "r²SCAN single point, 19 runs (spin-polarised): from 8 s (12 atoms, 270 k-points, light settings) to 49 s (24 atoms, 264 k-points) on 16 vCPUs (AMD EPYC), summing to 5.9 min.", "r²SCAN relaxation, 5 runs (spin-polarised): from 12 s (12 atoms, 216 k-points, 4 steps) to 38 s (12 atoms, 224 k-points, 14 steps) on 16 vCPUs (AMD EPYC), summing to 2.4 min.", "r²SCAN single point with band energies (12 atoms, 528 k-points, bands at 337 k-points, spin-polarised): 33 s on 16 vCPUs (AMD EPYC).", "r²SCAN single point with density of states (12 atoms, 108 k-points, 864-point k-mesh for the density of states, spin-polarised): 23 s on 16 vCPUs (AMD EPYC).", "r²SCAN+SOC single point with density of states (12 atoms, 108 k-points, 864-point k-mesh for the density of states): 3.6 min on 16 vCPUs (AMD EPYC).", "Together these used 3.5 vCPU-hours."]}}